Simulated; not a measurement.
{"formula": "Na3LiWO5", "space_group": "P-1", "property": "lattice thermal conductivity", "of": {"temperature_K": 600}, "method": {"name": "the phonons' Boltzmann equation with three-phonon, four-phonon and isotope scattering, and wave-like tunnelling between branches, on forces from r²SCAN", "program": "The DFT code, phono3py 4.13 and FourPhonon 1.3, with our own scripts for the force constants", "known_error": "In our tests near 300 K, some in PBEsol, crystals that were too anharmonic for this method or had imaginary modes came out at 0.3 to 4 times the measured value."}, "notes": ["The crystal is taken as perfectly ordered, and any mixing of its elements on one kind of site, as in a solid solution, would usually lower the conductivity, and greatly if their masses differ widely.", "Wavevectors q are in the reciprocal axes of the conventional cell.", "The values leave out spin–orbit coupling.", "The remaining notes are on the crystal's structure and ground state.", "In a wide-gap oxide of Ti, V, Nb, Ta, Mo or W, the gap in r²SCAN is typically 0 to 15% below the measured edge of absorption, by our tests."], "caution": "Some of these results are doubtful; see the notes after them.", "values": {"conductivity_W_per_m_K": null}, "structure": {"cell": {"a": 5.612, "b": 5.996, "c": 7.48, "alpha": 76.5, "beta": 71.82, "gamma": 73.55}, "sites": [["Na", "2i", 0.019, 0.2466, 0.4896], ["Na", "2i", 0.174, 0.0541, 0.1143], ["Na", "2i", 0.2009, 0.5477, 0.0995], ["Li", "2i", 0.3901, 0.8574, 0.6556], ["W", "2i", 0.4007, 0.3392, 0.7077], ["O", "2i", 0.1472, 0.1676, 0.772], ["O", "2i", 0.1518, 0.6201, 0.7749], ["O", "2i", 0.3455, 0.9202, 0.3931], ["O", "2i", 0.3492, 0.4496, 0.4236], ["O", "2i", 0.4879, 0.2686, 0.9325]], "relaxed_in": "r²SCAN", "starting_structure": "a calculated one from the Materials Project"}, "ground_state": {"method": "r²SCAN", "program": "dft", "energy_above_hull_meV_per_atom": 0, "magnetic_order": "none"}, "notes_on_the_results": {"notes": ["The conductivity isn't settled, since at 600 K the calculated widths of its phonons are on average 8.7% of their frequencies, and we trust this perturbation theory only up to 8%. The fitted force constants give no imaginary phonon.", "The solution itself came to 1.57 W/(m K), as a mean over directions. That and the figures below may be far off, and count as no values. In our tests, crystals that were too anharmonic mostly came out at 0.4 to 0.9 times their measured conductivities, but CuI at 4 times. The force constants were fitted to the forces in 142 randomly displaced supercells, with Born charges found by perturbation theory with r²SCAN.", "By direction, the solution came to 1.67 W/(m K) along a, 1.64 along b and 1.35 along c, and its principal values are 1.31, 1.64 and 1.75. The lowest lies 19° from c.", "The heat capacity is 3.41 MJ/(m³ K). In displacements as large as classical thermal motion's, the cubic forces are 26% of the harmonic ones. The strongest bonds set that figure, which says little of a loosely held atom. Over all the modes, most of which carry little heat, the phonons' widths are on average 8.7% of their frequencies. Four-phonon collisions make 16% of the scattering of those that carry the heat.", "Half of the heat is carried by phonons below 54 cm⁻¹, and nine tenths below 300, in a spectrum that reaches 838. Half is carried by free paths of over 7.3 nm, in modes that hold 0.48% of the heat capacity. Half is carried by phonons that are faster than 2.9 km/s, and half by those that live longer than 2.4 ps. These medians follow whichever modes still carry the heat, so more scattering can raise them.", "By frequency, in steps of 100 cm⁻¹ from zero, the shares of the heat are 78, 8, 5, 2, 2, 1 and 3%, with 2% above 700. By branch, counted from the lowest at each wavevector, the first 6 carry 22, 26, 24, 8, 2 and 0%, and the other 54 together 18%.", "These are the 8 modes with the largest shares of the heat on this mesh of 441 wavevectors, each with its number of equivalent wavevectors, its frequency, speed and lifetime, and their joint share: branch 3 at q = (0, 0, 1/7), ×2, 33 cm⁻¹, 5.2 km/s, 9.7 ps, 3.8%; branch 3 at q = (1/9, 0, 0), ×2, 43 cm⁻¹, 5.8 km/s, 7.2 ps, 3.6%; branch 3 at q = (1/9, 0, 1/7), ×2, 40 cm⁻¹, 5.2 km/s, 7.8 ps, 3.2%; branch 2 at q = (0, 0, 1/7), ×2, 22 cm⁻¹, 3.2 km/s, 16 ps, 2.4%; branch 2 at q = (1/9, 1/7, 0), ×2, 35 cm⁻¹, 3.4 km/s, 10.0 ps, 1.9%; branch 1 at q = (1/9, 0, 0), ×2, 23 cm⁻¹, 3.3 km/s, 11 ps, 1.9%; branch 1 at q = (1/9, 1/7, 0), ×2, 31 cm⁻¹, 3.0 km/s, 12 ps, 1.8%; branch 3 at q = (0, 1/7, 0), ×2, 46 cm⁻¹, 5.2 km/s, 3.5 ps, 1.7%. The modes nearest Γ also stand for the longer waves that the mesh misses, so their shares, and those of the lowest frequencies, depend on the mesh. The four-phonon rates are sampled at random, so the lifetime and share of a mode that is scattered mostly that way can be far off.", "It would be 12% higher without four-phonon scattering, the same with one isotope of each element, and the same by relaxation times, which treat every collision as resisting the flow. Tunnelling between modes gives 42% of it, or 0.65 W/(m K), which is left out of the shares of the heat above. Our own correction for the longest sound waves, which phono3py's mesh samples poorly, gives 9% of the conductivity. In grains of 100 nm, whose walls scatter every phonon, it is 1.44 W/(m K), or 92% as much. That includes 0.65 W/(m K) of tunnelling, which was calculated again with the walls' scattering added to the modes' widths. Of the heat in those grains, tunnelling aside, half is carried below 62 cm⁻¹ and nine tenths below 367, and the lowest three branches carry 68%. With tunnelling, the conductivity within such a grain is 1.52 W/(m K) along a, 1.55 along b and 1.25 along c. Tunnelling isn't calculated again for the mean values without four-phonon scattering and with one isotope of each element, but is held at 0.65 W/(m K).", "By the fitted force constants, the lowest optical mode at Γ is 77 cm⁻¹, with 86% of its kinetic energy on W; and the lowest mode of the waves that double the cell, at q = (0, 0, 1/2), is 49 cm⁻¹, with 59% of its kinetic energy on W, 24% on O and 14% on Na. A mode can be low because its atoms are heavy, so these shares needn't show which atom is held most loosely.", "At 600 K its phonons are strongly damped. Heat then also shifts their frequencies, which is left out, and can change the value by a third or more.", "A separate calculation of its harmonic spectrum, by frozen waves, found no imaginary mode at its own wavevectors."]}, "run_times": {"this_property": ["Drawing of randomly displaced supercells: 5 s on 4 vCPUs (Intel Xeon).", "r²SCAN single point, 46 runs: from 10 s (60 atoms, 4 k-points) to 56 s (100 atoms, 2×2×2 k-mesh) on 4 vCPUs, summing to 18 min.", "r²SCAN single point, 100 runs: from 4 s (60 atoms, 2×2×2 k-mesh) to 22 s (100 atoms, 2×2×2 k-mesh) on 16 vCPUs (AMD EPYC), summing to 19 min.", "r²SCAN DFPT permittivity and Born charges with their ground state (20 atoms, 48 k-points, further k-points of its own for the field's response): 51 s on 4 vCPUs (Intel Xeon 6975P-C).", "phono3py and FourPhonon, phonon Boltzmann transport with three-phonon scattering and randomly sampled four-phonon processes, after a fit of force constants to given forces (20 atoms, 441 three-phonon q-points): 18 min on 16 vCPUs (AMD EPYC).", "Together these used 11 vCPU-hours."]}}